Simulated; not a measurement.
{"formula": "Y2Zn3Sn3", "space_group": "Pmmm", "property": "plasma frequency and Fermi velocity", "method": {"name": "r²SCAN", "program": "The DFT code and BoltzTraP2 26.3.1", "known_error": "In our tests on 28 metals, its plasma frequencies missed the measured ones by 13% in the median and were mostly too high, most of all in the magnets Fe and FeSn, at 1.7 and 2.6 times the measured."}, "notes": ["BoltzTraP2 interpolated the bands from 512 irreducible k-points. The sums over the Fermi surface are at 300 K, without spin–orbit coupling. The plasma frequency is Drude's, unscreened. All electrons are taken to have one mean free path λ, which isn't calculated. Correlations that make electrons heavier are left out.", "The remaining notes are on the crystal's structure and ground state.", "r²SCAN puts grey tin, the reference for Sn, about 0.1 eV per atom too far below white tin, the metal (against the real difference in Mehl et al., arXiv:2010.07168). So a metal's formation energy can be about 0.1 eV too high for each Sn atom, as our fit to measured intermetallics also finds, with a wide scatter. That changes its energy above the hull only where elemental Sn is a competing phase."], "structure": {"cell": {"a": 4.431, "b": 4.461, "c": 8.826}, "sites": [["Y", "2q", 0, 0, 0.248], ["Zn", "1e", 0, 0.5, 0], ["Zn", "2t", 0.5, 0.5, 0.2233], ["Sn", "1b", 0.5, 0, 0], ["Sn", "1d", 0.5, 0, 0.5], ["Sn", "1g", 0, 0.5, 0.5]], "relaxed_in": "r²SCAN", "starting_structure": "a guess, made by putting other elements into a known structure and scaling its cell"}, "values": {"plasma_frequency_eV": 5.33, "rms_fermi_velocity_1e5_m_per_s": 8.01, "resistivity_times_mean_free_path_1e-16_ohm_m2": 15.0, "lowest_plasma_frequency_eV": 5.15, "highest_plasma_frequency_eV": 5.64, "resistivity_times_mean_free_path_along_best_axis_1e-16_ohm_m2": 13.4, "resistivity_times_mean_free_path_along_worst_axis_1e-16_ohm_m2": 16.6}, "ground_state": {"method": "r²SCAN", "program": "dft", "energy_above_hull_meV_per_atom": 119, "magnetic_order": "none"}, "notes_on_the_results": {"notes": ["The plasma frequency is 5.64 eV along b, 5.18 along c and 5.15 along a, with a root mean square of 5.33. On their own k-mesh, these sums have 0.37 states per eV and atom at the Fermi level.", "The resistivity times λ is 13.4 × 10⁻¹⁶ Ω m² along b, 15.4 along a and 16.6 along c, with a harmonic mean of 15.0."]}, "run_times": {"this_property": ["r²SCAN single point with band energies (8 atoms, 280 k-points, bands at 92 k-points): 18 s on 4 vCPUs (AMD EPYC).", "r²SCAN single point with band energies, 4 runs (8 atoms, 280 k-points): from 9 s (bands at 216 k-points) to 13 s (bands at 512 k-points) on 16 vCPUs (AMD EPYC), summing to 42 s.", "BoltzTraP2, band interpolation and Boltzmann transport, 3 runs (8 atoms, 4 bands): from 12 s (216 irreducible k-points) to 18 s (512 irreducible k-points) on 4 vCPUs (AMD EPYC), summing to 44 s.", "Together these used 15 vCPU-minutes."]}}